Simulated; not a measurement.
{"formula": "AgMnSe2", "space_group": "P3m1", "property": "band gap", "method": {"name": "HSE06, without phonons or spin–orbit coupling", "program": "dft", "known_error": "In our tests HSE06 and r²SCAN disagreed on which magnets are half-metals, as on Co₂MnSi and Co₂FeSi, and we have no test of one spin's gap against measurement."}, "notes": ["HSE06 exaggerates a metal's splitting of the spins, and can make a half-metal of one that really has no such gap, or no moments.", "The calculation keeps the crystal's symmetry, so it could miss a gap that needs orbitals or charges to order, or atoms to pair.", "The remaining notes are on the crystal's structure and ground state.", "Without a U, r²SCAN can turn an insulating sulfide or selenide with moments into a metal, as r²SCAN did GaV₄S₈ in our tests, though most such metals had no gap in HSE06 either.", "r²SCAN can give a metal moments that are too large, or that the real one lacks, and can choose the wrong order."], "caution": "The crystal's structure or ground state is in some doubt; see the notes after the results.", "values": {"band_gap_eV": 0.0, "gap_of_one_spin_eV": 2.43}, "structure": {"cell": {"a": 3.757, "c": 7.115}, "sites": [["Ag", "1a", 0, 0, 0], ["Mn", "1b", "1/3", "2/3", 0.4542], ["Se", "1a", 0, 0, 0.6444], ["Se", "1c", "2/3", "1/3", 0.2429]], "relaxed_in": "r²SCAN", "starting_structure": "a calculated one from the Alexandria database"}, "ground_state": {"method": "r²SCAN", "program": "dft", "energy_above_hull_meV_per_atom": 36, "band_gap_eV": 0.0, "magnetic_order": "ferromagnetic"}, "notes_on_the_results": {"notes": ["It is a half-metal in HSE06: the minority spin has a gap of 2.43 eV, with the Fermi level about 0.4 eV above the gap's lower edge.", "In r²SCAN it is a half-metal too.", "The remaining notes are on the crystal's structure and ground state.", "Another structure of this formula, one built by analogy with a form of AgCrSe₂, in space group R3m, lies 5 meV per atom below the crystal.", "The Mn ions lie on a symmetry axis and, by a rough count from the net moment, may have their d level partly filled, and no run started from a Jahn–Teller distortion that alternates from ion to ion. So r²SCAN could have missed a gap that needs such a distortion, or an order of the orbitals or charges."]}, "run_times": {"this_property": ["HSE06 single point with band energies, 2 runs (4 atoms, 196 k-points, bands at 4 k-points, spin-polarised): 52 to 59 s each on 16 vCPUs (Intel Xeon).", "PBEsol+U single point, 2 runs (4 atoms, 36 k-points, spin-polarised): 4 to 5 s each on 4 vCPUs (Intel Xeon).", "PBEsol+U search for the lowest filling of the orbitals (4 atoms, 36 k-points, spin-polarised, light settings): 5 s on 4 vCPUs (Intel Xeon).", "Together these used 31 vCPU-minutes."]}}